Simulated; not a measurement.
{"property": "migration barrier of a dopant or an impurity", "host": "SrTiO3", "host_structure": "tetragonal", "guest": "Mg", "defect": "interstitial Mg", "charge": 2, "unpaired_electrons": 0, "choice_of_charge": "Only this charge was tried. It needn't be the stable one at a given Fermi level.", "definition": "The highest point of the lowest path that was found on which the guest can travel without end in at least one direction, counted from the defect's lowest form (a form is a relaxed local minimum), at a fixed charge and spin. As for diffusion in equilibrium, the path needn't pass through that form, though a guest that starts there has to get out of it first. The guest may take a host atom's site while that atom stays beside it (within 3.3 Å for the lowest form, unless the path has a lower one, and about 4.7 Å on the way, or 0.3 Å more in the larger cell). It leaves out the energy to form the defect, and any trapping at others.", "method": "Plane-wave PAW DFT in our DFT code, on the host's r²SCAN lattice, with the supercell fixed and all atoms free. Forms were relaxed from many starts and joined by climbing-image elastic bands, in r²SCAN at 420 eV, in 80 sites with one mean-value k-point. The search then went on from its low forms and hops in 270 sites with one mean-value k-point. In all it took 86 relaxations and 61 bands in r²SCAN. r²SCAN's barrier is from single points on the deciding structures, at 520 eV with 2×2×2 k-points. HSE06's adds to each of those the change from r²SCAN to HSE06 in the 80-site cell, where both relaxed the forms and the bands. HSE06 had no search of its own. The barrier has no spin polarisation. Single points at 420 eV, with the searches' k-points, then tested the lowest form and the highest saddle against r²SCAN's triplet and, if that lay under 2.5 eV above, against a start with opposite spins. Warnings about magnetism can come from those. A charged cell has a uniform background, and no correction, which would nearly cancel in a barrier. There is no zero-point, thermal, spin–orbit or added dispersion term.", "known_errors": "Against measured barriers of interstitials, r²SCAN missed 13 in covalent semiconductors, mostly silicon, by 0.11 eV on average (at worst 0.75 too low); 5 of H, Li and He in TiO₂, SnO₂ and In₂O₃ by 0.42 eV on average (at worst 1.15 too low); and 10 loosely measured ones, most in nitrides, by 0.43 eV on average (at worst 1.15 too low). HSE06 did about as well. None was of a halogen or in HfO₂, ZrO₂ or Al₂O₃, and a measured barrier can include trapping or be along a harder direction. The search can miss a lower form or path. A second one, with other random starts and twice the effort, moved 3 of 97 barriers by over 0.1 eV. VASP, on the same structures, came within 0.02 eV of 18 r²SCAN barriers of closed-shell defects in hosts with a gap, on average, and 0.11 at worst.", "migration_barrier_eV": {"r2SCAN": 0.55, "HSE06": 0.64}, "r2SCAN_barrier_is_for_travel": "in all three dimensions, to within about 0.05 eV", "directions": {"about": "These are r²SCAN's as relaxed, and those by extent count from form A. Directions and planes are in the conventional cell, and stand for their equivalents, which together may span more dimensions than one path does. All but the lowest had a lighter search, and so are upper bounds.", "r2SCAN_barriers_by_extent_of_travel_eV": {"within the (1 -1 0) plane": 0.55, "in all three dimensions": 0.55}}, "path": {"about": "Structures and energies here are r²SCAN's as relaxed, before the final single points, and energies count from form A. A letter stands for all of a form's copies by symmetry, and a hop may be taken either way. Up to five of the lowest forms are listed, with those on the path. Other atoms than those named may lie well off their sites.", "forms": {"A": {"r2SCAN_energy_eV": 0.0, "is": "Mg between the sites. Nearest to the guest are 4 O at 1.91 to 1.92 Å."}, "B": {"r2SCAN_energy_eV": 0.08, "is": "Mg between the sites. Nearest to the guest are 4 O at 1.91 to 1.92 Å."}, "C": {"r2SCAN_energy_eV": 0.5, "is": "Mg between the sites. Nearest to the guest are 5 O at 1.84 to 2.18 Å."}, "D": {"r2SCAN_energy_eV": 0.5, "is": "Mg between the sites. Nearest to the guest are 5 O at 1.83 to 2.16 Å."}, "E": {"r2SCAN_energy_eV": 0.51, "is": "Mg between the sites. Nearest to the guest are 5 O at 1.82 to 2.12 Å."}}, "hops": [{"hop": 1, "between": ["B", "A"], "largest_moves": "Mg by 2.8 Å", "r2SCAN_energies_along_it_eV": [0.08, 0.11, 0.55, 0.52, 0.53, 0.52, 0.16, 0.06, 0.01], "is_the_highest": true}], "a_sequence_of_hops_that_repeats": [1, 1], "at_the_highest_saddle": "Nearest to the guest are 3 O at 1.85 to 1.95 Å and 1 O at 2.18 Å.", "in_HSE06": "Its value is from another path than this one, which comes close in r²SCAN."}, "r2SCAN_as_relaxed_by_sites_in_the_supercell_eV": {"80": 0.61, "270": 0.55, "80, for the larger cell's form and saddle": 0.61}, "structures": {"about": "The cells are the host's r²SCAN ones. The atoms are those within 4.5 Å of the guest, in Å from it, as r²SCAN relaxed them. The saddle needn't lie beside the lowest form.", "space_group": "I4/mcm (140)", "conventional_cell_ang": [[5.518, 0.0, 0.0], [0.0, 5.518, 0.0], [0.0, 0.0, 7.827]], "supercell_ang": [[-16.554, 0.0, 0.0], [0.0, 16.554, 0.0], [8.277, -8.277, -11.741]], "lowest_form": ["Mg 0.00 0.00 0.00", "O 1.35 -1.34 -0.10", "O -1.34 1.35 0.15", "O -1.36 -1.35 -0.10", "O 1.35 1.35 0.15", "Sr 0.01 0.02 2.53", "Sr 0.01 0.05 -2.56", "Ti 0.01 -2.83 -0.08", "Ti -2.84 0.03 -0.07", "Ti 2.85 0.03 -0.07", "Ti 0.01 2.86 -0.07", "O 0.00 2.60 -1.95", "O 0.00 -2.57 2.00", "O 2.73 0.15 -1.96", "O -2.73 0.15 -1.96", "O 2.74 -0.10 2.00", "O -2.75 -0.11 2.00", "O 0.00 -2.88 -1.96", "O 0.01 2.91 2.01", "Sr -2.74 -2.73 1.92", "Sr 2.76 -2.73 1.92", "O 1.38 -4.10 0.11", "O -1.37 -4.11 0.11", "Sr -2.73 2.77 1.93", "O 4.12 -1.36 -0.08", "O -4.13 -1.35 -0.08", "O -4.11 1.40 0.10", "O -1.39 4.12 -0.09", "Sr 2.76 2.77 1.92", "O 4.12 1.39 0.09", "Sr -2.74 -2.72 -2.02", "O 1.38 4.13 -0.09", "O -1.39 -1.38 -3.90", "Sr 2.76 -2.72 -2.02", "O 1.40 -1.40 -3.90", "O -1.40 1.43 3.91", "Sr -2.75 2.79 -2.02", "O 1.39 1.43 3.93", "Sr 2.77 2.79 -2.01"], "highest_saddle": ["Mg 0.00 0.00 0.00", "O -0.55 0.67 -1.64", "O -1.72 -0.61 0.64", "O 0.77 1.68 0.62", "O -0.11 -1.93 -1.00", "Sr 1.69 -1.49 0.82", "O 2.17 0.23 -1.11", "Ti -1.80 -1.01 -1.52", "Ti 1.15 1.89 -1.47", "O -0.26 0.38 2.72", "Sr -1.84 2.02 0.67", "Ti -1.59 -0.96 2.54", "Ti 1.14 1.74 2.53", "O -0.25 -2.32 2.44", "O 2.48 0.37 2.50", "Sr 1.08 -0.93 -3.27", "O -3.25 0.26 -1.49", "O -0.15 3.36 -1.40", "O 2.64 -2.51 -1.23", "O -1.70 -1.22 -3.32", "O 1.30 1.86 -3.30", "O -2.91 -2.47 -1.20", "Sr -1.57 -3.72 0.62", "O 1.18 -3.88 0.67", "O -3.04 0.48 2.74", "O -0.34 3.16 2.64", "O 2.57 3.05 -1.17", "Ti 1.16 -3.77 -1.37", "O 4.03 -1.03 0.68", "Sr -1.71 1.87 -3.38", "Ti 3.92 -0.98 -1.39", "Sr 3.90 1.74 0.61", "O -2.97 3.08 -1.31", "O 2.60 -2.48 2.68"]}, "warnings_in_any_run_including_those_set_aside": {"cutoff_below_recommended": "The cutoff of 420 eV is below the recommended 500 eV.", "neb_end_point": "The first end point is at least 0.015 eV higher than another geometry on the same side of the energy maximum, so the barrier from this end point is underestimated.", "barrier_in_doubt": "The path is highest at an end point, so it has no barrier, to the accuracy of force_tolerance.", "lost_moment": "An atom or the cell lost its initial magnetic moment."}, "run_times": ["a first look at one charge, with several r²SCAN relaxations side by side, in our DFT code (81 atoms): 169 s on 16 vCPUs (AMD EPYC).", "a stretch of the search, which is many r²SCAN relaxations and elastic bands, in our DFT code, 5 runs (81 to 271 atoms): 1,242 to 7,432 s each on 16 vCPUs (AMD EPYC).", "r²SCAN single point, in our DFT code, 2 runs (81 atoms): 26 to 27 s each on 16 vCPUs (AMD EPYC).", "r²SCAN single point, at the higher cutoff and on the finer mesh, in our DFT code, 5 runs (271 atoms): 355 to 383 s each on 16 vCPUs (AMD EPYC).", "relaxations in r²SCAN and then in HSE06, in our DFT code, 2 runs (81 atoms): 69 to 88 s each on 16 vCPUs (AMD EPYC).", "elastic bands in r²SCAN and then in HSE06, with their ends' relaxations, in our DFT code, 3 runs (81 atoms): 631 to 990 s each on 16 vCPUs (AMD EPYC).", "HSE06 single point, in our DFT code (81 atoms): 50 s on 16 vCPUs (AMD EPYC).", "r²SCAN single points that test a closed shell against spin-polarised states, in our DFT code, 3 runs (81 to 271 atoms): 66 to 503 s each on 16 vCPUs (AMD EPYC)."]}